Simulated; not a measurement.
{"formula": "KCeSiS4", "space_group": "P2_1", "property": "magnetic ordering temperature, exchange couplings and magnons", "method": {"name": "r²SCAN+rVV10 fit to collinear orders' energies, with a classical Monte Carlo", "program": "The DFT code and UppASD 6.0.2", "known_error": "Our tests had too few crystals with such spins to give its error."}, "notes": ["These values belong to the calculated collinear order, which may well not be the real one, and another order would have others.", "The couplings are from the energies of collinear orders, with the relaxed crystal held. 15 runs were made, in cells of up to 28 atoms. The k-meshes have 32 to 60 points.", "The Curie–Weiss temperature is much rougher than an ordering temperature, and can have the wrong sign where couplings compete.", "With the same couplings, quantum spins S would have mean-field and Curie–Weiss temperatures (S + 1)/S times as large as these classical ones.", "The remaining notes are on the crystal's structure and ground state.", "r²SCAN leaves the 4f electron of trivalent Ce at the Fermi level, which can make an insulator a metal. A partly filled 4f shell has several states in r²SCAN, and a calculation can end in one that is up to 0.1 eV per atom above the lowest.", "r²SCAN+rVV10 can choose the wrong magnetic order, or give one to a crystal that really has none."], "caution": "Some of these results are doubtful; see the notes after them.", "values": {"curie_temperature_K": null}, "structure": {"cell": {"a": 6.536, "b": 6.608, "c": 8.562, "beta": 107.62}, "sites": [["K", "2a", 0.2253, 0, 0.4328], ["Ce", "2a", 0.2663, 0.0172, 0.9456], ["Si", "2a", 0.2876, 0.4887, 0.1874], ["S", "2a", 0.0935, 0.4893, 0.3429], ["S", "2a", 0.1003, 0.4556, 0.9366], ["S", "2a", 0.4829, 0.7516, 0.2205], ["S", "2a", 0.4852, 0.7495, 0.7659]], "relaxed_in": "r²SCAN+rVV10", "starting_structure": "a calculated one from the Materials Project"}, "ground_state": {"method": "r²SCAN+rVV10", "program": "dft", "energy_above_hull_meV_per_atom": 0, "magnetic_order": "ferromagnetic", "kind_of_order_is_decided_in_this_method": false}, "notes_on_the_results": {"notes": ["Those differ slightly, which adds to the error of any difference between the runs, and can by itself fail a check.", "The fit is too poor for any of the figures below to be given as a value. Such a misfit comes from couplings of more than two spins, from orbitals that are filled differently in different orders, or from longer couplings than could be fitted.", "They are fitted to E = −Σ J e·e over pairs of unit vectors, so a positive J favours parallel spins. There are 6 couplings, out to 8.6 Å, which take in those of longer bonds. Of the couplings, 2 are too small to tell from none, and taken as none. The fit misses the energies by 0.05 meV per spin, where those energies span 0.76 meV per spin. The spins are Ce 1.0 μB, by the orders' net moments. Spin–orbit coupling is left out, and the functional describes the f moments of Ce badly, so what follows may be far from the truth.", "The chief couplings in meV, each with the first atom's number of such neighbours: Ce–Ce +0.27 (2 at 4.40 Å), +0.05 (2 at 5.09 Å), +0.08 (2 at 6.54 Å), +0.11 (2 at 6.61 Å).", "All of one atom's couplings add up to: Ce +1.01 meV.", "In the model this order is stable against every small turn, so no spiral, canting or other order lies lower.", "In a classical Monte Carlo (UppASD) it orders at 1.8 K, against 3.9 K in mean field. In one direction its order has next to no stiffness, since its layers or chains are hardly coupled or since couplings cancel, and a lone layer or chain of such spins never quite orders. So the Monte Carlo's figure is only an estimate: the temperature at which the order spreads across the finite sample that was simulated, or across one of its layers. Whether and where the real crystal orders would depend on its anisotropy and on quantum fluctuations, which are left out. The Curie–Weiss temperature is +3.9 K for these classical spins.", "Magnons, by UppASD's linear spin-wave theory without anisotropy: their band is 3.0 meV wide, and some spins twist almost freely, at least in one direction, so no stiffness is given for the long waves.", "The remaining notes are on the crystal's structure and ground state.", "The magnetic order is undecided, since the lowest states are too close to rank with confidence.", "The gap depends on the order: in r²SCAN+rVV10 and on the same k-points, another state, with opposed spins and no net moment, has a gap that is 0.06 eV wider.", "Beside the open 4f shell of trivalent Ce, the gap in r²SCAN+rVV10 usually opens at the 4f levels, and one of this size was typically a third of HSE06's in our tests."]}, "run_times": {"this_property": ["r²SCAN+rVV10 single point, 3 runs (spin-polarised): from 25 s (14 atoms, 60 k-points) to 48 s (28 atoms, 40 k-points) on 16 vCPUs (AMD EPYC), summing to 1.9 min.", "r²SCAN+rVV10 single point, 12 runs (spin-polarised): from 2.6 min (14 atoms, 60 k-points) to 9.7 min (28 atoms, 32 k-points) on 16 vCPUs (AMD EPYC), summing to 85 min.", "UppASD, classical Heisenberg Monte Carlo temperature scan with the model's ground state and spin waves (2 spins and 8 couplings per cell, supercells of some thousands of spins): 25 s on 16 vCPUs (AMD EPYC).", "Together these used 23 vCPU-hours."]}}